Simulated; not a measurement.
{"formula": "Sr4TiOsO8", "space_group": "Cmmm", "property": "magnetic ground state among collinear orders", "method": {"name": "r²SCAN", "program": "dft", "known_error": "On oxides and halides that come out as metals without a U in our tests, it told rightly whether a magnet has a net moment or is an antiferromagnet in 25 of 44, and gave moments to 32 of 38 that have no magnetic order. Its competing phases and elements may have used any of our builds. Put on one zero, their energies agreed within 0.13 meV per atom in nine of ten, but about one magnetic run in fifty ended in another state."}, "notes": ["The moments are spins alone, and a site's is that within a sphere whose radius is about 0.4 of its atom's shortest bond. That holds only a third to three quarters of a 4d or 5d ion's spin.", "A label such as O2 counts that element's sites, in the structure's order.", "The values with spin–orbit coupling rest on a further run, with no atom moved and the spins started along c. All the others leave it out.", "Without a U, r²SCAN can turn an insulating oxide or halide with moments into a metal.", "The magnetic orders were compared without spin–orbit coupling, which is strong on Os, and can change which is lowest.", "r²SCAN can give a metal moments that are too large, or that the real one lacks, and can choose the wrong order."], "caution": "Some of these results are doubtful; see the notes after them.", "structure": {"cell": {"a": 5.542, "b": 12.521, "c": 5.556}, "sites": [["Sr", "4i", 0, 0.3554, 0], ["Sr", "4j", 0, 0.1435, 0.5], ["Ti", "2a", 0, 0, 0], ["Os", "2c", 0.5, 0, 0.5], ["O", "4i", 0, 0.1597, 0], ["O", "4j", 0, 0.3401, 0.5], ["O", "8o", 0.247, 0, 0.247]], "relaxed_in": "r²SCAN", "starting_structure": "a calculated one, made by putting other elements into a structure from the Materials Project or the Crystallography Open Database and relaxing it with the learned potential PET-OMat"}, "values": {"magnetic_order": "ferromagnetic", "kind_of_order_is_decided_in_this_method": true, "net_moment_μB_per_formula_unit": 2.0, "magnetisation_T": 0.12, "site_moments_μB": {"Ti": -0.04, "Os": 0.95, "O2": 0.11, "O3": 0.06}, "spin_polarisation_at_fermi_level_percent": -100, "whole_band_gap_of_the_insulating_spin_eV": 1.69, "with_spin_orbit": {"sizes_of_spin_moments_μB": {"Os": 0.87}, "net_spin_moment_μB_per_formula_unit": 1.87}, "without_it_on_the_same_k_points": {"sizes_of_spin_moments_μB": {"Os": 0.95}, "net_spin_moment_μB_per_formula_unit": 2.0}, "list_of_orders": [{"order": "parallel spins", "energy_meV_per_magnetic_atom": 0}, {"order": "spins opposed in none of the Os–Os pairs at 5.51 Å, none at 5.55 Å and half at 6.87 Å", "energy_meV_per_magnetic_atom": 7.1}, {"order": "spins opposed in none of the Os–Os pairs at 5.51 Å, none at 5.55 Å and all at 6.87 Å", "energy_meV_per_magnetic_atom": 19.4}, {"order": "spins opposed in none of the Os–Os pairs at 5.51 Å, all at 5.55 Å and none at 6.87 Å", "energy_meV_per_magnetic_atom": 29}, {"order": "spins opposed in all of the Os–Os pairs at 5.51 Å, none at 5.55 Å and half at 6.87 Å", "energy_meV_per_magnetic_atom": 30}]}, "ground_state": {"method": "r²SCAN", "program": "dft", "energy_above_hull_meV_per_atom": 18}, "notes_on_the_results": {"notes": ["By their coarse meshes of k-points, the list's energies can be several meV off.", "The polarisation is averaged over about 0.1 eV, and is negative since it favours the minority spin.", "This is the lowest state found from ten collinear starts. The list's distances and energies, per Os, are from rougher runs with fewer k-points, on the structure relaxed from parallel spins. With the two compared states relaxed and with the full k-points, the best other state of short period (spins opposed in all of the pairs at 5.51 Å, all at 5.55 Å and half at 6.87 Å) lies 14.9 meV per Os higher. An order that turns over less often, as with two layers up and two down, or unevenly, as with one spin in four, lies closer to parallel spins, at +6.2 meV per Os with the full k-points, but isn't counted as the best other state. The list leaves out further states, from +44 up.", "The ground state's Fermi level lies about 0.4 eV below a gap of about 0.8 eV, with 2 holes between them for every 14 atoms. It is a half-metal, with its gap in the majority spin.", "Spin–orbit coupling takes the ground state's density of states at the Fermi level from 0.23 to 0.14 per eV per atom.", "By the formula's charges, its Os has four 5d electrons, and in an octahedron spin–orbit coupling usually leaves such an ion with no moment (J = 0). So the real crystal may well have no moments on Os, and no order of them. In our tests K₂OsBr₆ and Ba₂YIrO₆ kept their moments even with the coupling, though both are really non-magnetic (Warzanowski et al., doi:10.1103/PhysRevB.108.125120, 2023; and Hammerath et al., arXiv:1707.06027, 2017)."]}}